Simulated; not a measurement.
{"formula": "Na3Ca2NpS6", "space_group": "C2/m", "property": "relaxed structure and formation energy", "method": {"name": "r²SCAN", "program": "dft", "known_error": "On compounds of Pa to Cm in our tests, with or without rVV10, it missed over 50 measured formation enthalpies by 0.07 to 0.08 eV per atom and 147 volumes by 2.2% on average."}, "notes": ["A learned potential took the relaxation's first steps, and DFT finished it. No distortion of lower symmetry was looked for, except any that an order of spins or orbitals brings, so the crystal may be unstable against one.", "The hull is built from a list of measured and predicted phases of these elements, in the same method. Most of those were relaxed by a learned potential and then loosely by DFT, which in a few left the potential's cell as it was.", "In our tests the cohesive energies of Th to Cm missed by up to 1 eV per atom.", "A label such as Na1 counts that element's sites, in the structure's order.", "The formation energy is relative to bcc Na, fcc Ca, α-Np and orthorhombic S₈.", "Our list of phases has no other structure of this formula, so none was compared.", "A partly filled 5f shell has several states in r²SCAN, and a calculation can end in one that is up to 0.1 eV per atom above the lowest, with another gap and another ranking of the magnetic orders.", "The moments on neptunium are the spins alone, without the orbital moment, which opposes the spin and is usually as large or larger. The real moments on neptunium, and their order, may be quite different, or they may vanish.", "Neptunium has no stable isotope, so this crystal is radioactive.", "r²SCAN can choose the wrong magnetic order, or give one to a crystal that really has none."], "caution": "Some of these results are doubtful; see the notes after them.", "structure": {"cell": {"a": 6.965, "b": 12.014, "c": 6.961, "beta": 109.37}, "sites": [["Na", "2a", 0, 0, 0], ["Na", "4g", 0, 0.3312, 0], ["Ca", "4h", 0, 0.1674, 0.5], ["Np", "2d", 0, 0.5, 0.5], ["S", "4i", 0.2634, 0, 0.7243], ["S", "8j", 0.2344, 0.3438, 0.7305]], "relaxed_in": "r²SCAN", "before_relaxation": {"source": "a calculated one from the Alexandria database", "space_group": "C2/m", "cell": {"a": 6.965, "b": 12.074, "c": 7.029, "beta": 109.42}, "sites": [["Na", "2a", 0, 0, 0], ["Na", "4g", 0, 0.3317, 0], ["Ca", "4h", 0, 0.167, 0.5], ["Np", "2d", 0, 0.5, 0.5], ["S", "4i", 0.2645, 0, 0.7233], ["S", "8j", 0.2319, 0.3441, 0.728]]}}, "values": {"formation_energy_eV_per_atom": -1.844, "energy_above_hull_meV_per_atom": 17, "cohesive_energy_eV_per_atom": 4.3, "band_gap_eV": 0.81, "gap_is_direct": false, "least_direct_gap_eV": 0.92, "density_g_per_cm3": 3.5, "volume_Å3_per_atom": 22.9, "magnetic_order": "ferromagnetic", "kind_of_order_is_decided_in_this_method": false, "net_moment_μB_per_formula_unit": 2.0, "dimensions_of_bonding": 3, "is_polar": false, "nearest_neighbours_Å": {"Np–S": 2.62, "Ca–S": 2.82, "Na–S": 2.86}, "neighbours": {"Na1": "6 S (4 at 2.86 and 2 at 3.06 Å) [NaS₆ octahedron, angles 82 to 98°]", "Na2": "6 S (2 at 2.87, 2 at 2.90 and 2 at 3.01 Å) [NaS₆ octahedron, angles 81 to 95°]", "Ca": "6 S (2 at 2.82 and 4 at 2.83 Å) [CaS₆ octahedron, angles 81 to 95°]", "Np": "6 S (2 at 2.62 and 4 at 2.65 Å) [NpS₆ octahedron]", "S1": "1 Np at 2.62 Å, 2 Ca at 2.82 Å and 3 Na (2 at 2.90 and 1 at 3.06 Å)", "S2": "1 Np at 2.65 Å, 2 Ca at 2.83 Å and 3 Na (1 at 2.86, 1 at 2.87 and 1 at 3.01 Å)"}, "shortest_distances_of_other_pairs_Å": {"Na–Na": 3.98, "Ca–Np": 4.0, "Na–Ca": 4.0}, "lowest_mixture_of_other_formulas": [{"formula": "Na2NpS3", "space_group": "C2/m", "share_of_atoms": 0.5, "formation_energy_eV_per_atom": -1.746, "structure_is_by_analogy": true}, {"formula": "CaS", "space_group": "Fm-3m", "share_of_atoms": 0.333, "formation_energy_eV_per_atom": -2.461, "structure_is_from": "the Materials Project"}, {"formula": "Na2S2", "space_group": "P6_3/mmc", "share_of_atoms": 0.167, "formation_energy_eV_per_atom": -1.007, "structure_is_from": "the Materials Project"}], "energy_above_that_mixture_meV_per_atom": 17}, "notes_on_the_results": {"notes": ["Through its 6 S, each Na shares edges with 6 Na, 4 Ca and 2 Np, and corners with 4 Ca and 2 Np. Through its 6 S, Ca shares edges with 6 Na, 3 Ca and 3 Np, and corners with 6 Na. Through its 6 S, Np shares edges with 6 Na and 6 Ca, and corners with 6 Na.", "The magnetic order is undecided, since the states that were compared may fill their orbitals differently.", "The band gap is indirect, from a point near k = (0.69, 0, −0.4) to the zone-boundary point k = (0, 1, 0). Both edges of the gap belong to the majority spin. The least direct gap within one spin lies at the zone-boundary point k = (0, 0, 0.5). r²SCAN puts the filled 5f levels of neptunium too high and the empty ones too low, so the real gap may be much wider than r²SCAN's. Here k is in the reciprocal axes of the conventional cell.", "Its bands and formation energy have no values with spin–orbit coupling, since the further runs for that didn't find the crystal's gap again, even without the coupling. In r²SCAN their gaps are 0.76 eV with it and 0.70 eV without it, on their own k-mesh."]}, "run_times": {"relaxation_and_ground_state": ["The learned potential PET-OMat, first guess at the structure, which DFT may not use (12 atoms): 8 s on 4 vCPUs (AMD EPYC).", "r²SCAN single point, 6 runs: from 11 s (12 atoms, 36 k-points, light settings) to 2.8 min (24 atoms, 18 k-points, spin-polarised, light settings) on 4 vCPUs (Intel Xeon), summing to 7.3 min.", "r²SCAN single point, 9 runs (spin-polarised): from 20 s (24 atoms, 20 k-points, light settings) to 3.0 min (24 atoms, 80 k-points) on 16 vCPUs, summing to 11 min.", "r²SCAN relaxation, 3 runs (spin-polarised): from 77 s (12 atoms, 80 k-points, 7 steps) to 2.2 min (24 atoms, 50 k-points, 4 steps) on 16 vCPUs (AMD EPYC), summing to 5.0 min.", "r²SCAN relaxation (24 atoms, 50 k-points, spin-polarised, 4 steps): 5.8 min on 32 vCPUs (Intel Xeon).", "r²SCAN single point with band energies, 2 runs (12 atoms, 135 k-points, spin-polarised): 32 s (bands at 26 k-points) and 35 s (bands at 154 k-points) on 16 vCPUs (AMD EPYC).", "r²SCAN single point with band energies (12 atoms, 36 k-points, bands at 19 k-points, spin-polarised): 82 s on 4 vCPUs (Intel Xeon).", "r²SCAN+SOC single point with band energies (12 atoms, 36 k-points, bands at 19 k-points): 49 s on 16 vCPUs (AMD EPYC).", "Together these used 8.4 vCPU-hours."]}}